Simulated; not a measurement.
{"film": "phosphosilicate glass with one P to eight Si", "gas": "N₂", "method": "Plane-wave PAW DFT in VASP 6.6.1, at Γ, in fixed periodic cells with one neutral molecule or atom of the gas. The learned potential PET-MAD-S 1.6, with D3, proposed the sites and paths, and chose the optimiser's steps. Any structure here was then relaxed on r²SCAN+rVV10's own forces, with a cutoff of 400 eV and VASP's standard PAW datasets for most non-metals. Those settings also gave the vibrations, and leave multiple bonds such as N₂'s about 1% too long. Energies are single points at those structures, with more accurate datasets and a cutoff of 600 eV, in r²SCAN+rVV10, rev-vdW-DF2, PBE0-D3(BJ) and r²SCAN. The last lacks long-range dispersion, and any of them may prefer another site or path than the first's. Spin is assumed to be absent. Energies have no zero-point or thermal term, unless they say so.", "cells": "The film is modelled by 5 periodic cells, with no surface, which were chosen from 12 for a low energy and a wide gap. Each was built from chosen groups, with no dangling bond, by Wooten, Winer and Weaire's bond switching on our own rough springs, at a chosen 2.2 g/cm³, so its chemistry is assumed, and a deposited film has more defects. The learned potential PET-MAD-S 1.6 then relaxed each, with or without a brief anneal, and kept whichever of 50 or more local disturbances lowered it, and r²SCAN+rVV10 relaxed it to zero stress. This case tried 5 of them, with their atoms relaxed again in VASP.", "check_against_measurements": "This case has no verdict of its own. r²SCAN+rVV10's medians, with zero-point energy, were compared with measurements by marks that were set beforehand. Plain, melt-quenched amorphous SiO₂ passes, against silica glass. For He, Ne, H₂, O₂, Ar and N₂ the barriers to diffusion are off by 0.11 eV (14%) on average, and the permeabilities, at 200 to 1,000 °C, by a factor of 5. With Kr too, the permeabilities' activation energies are off by 0.16 eV (19%). Ar's barriers are too high, and O₂'s and N₂'s too low. SiO₂ of ordinary density that was built by bond switching is too open: its permeabilities are about 30 times too high, and their activation energies just miss their mark of 25%. A looser set of four barriers to diffusion, whose real films may differ from these cells, is off by 44%, and misses its mark of 35%. He's in amorphous ZrSiO₄ is within 1%, and water's is too low by under 10% in SiO₂ and by about a quarter in porous SiCOH, but H₂'s in hydrogenated carbon is six times too high. Against membranes that probably have pores or defects, with no mark, the activation energies of He and H₂ in SiC:H are six to eight times too high, and in the most methylated SiCOH, He's is about 20% too high and CO₂'s a third of the measured one. So a deposited film may pass a gas far more easily than these cells do.", "known_errors": "These are of the barrier to permeation in r²SCAN+rVV10, with percentages of the values' mean size. A case's cells scatter by 0.42 eV (37%) on average, as a standard deviation, so a median of five is itself rough. In cells of 22 films, nearly all of light elements, eight k-points or single points in a second code (our DFT code) each moved it by under 0.01 eV (under 1%) on average. Relaxing at the final settings moved it by 0.02 eV (1%), mostly through one cell that fell by a fifth. In the learned potential, eight copies of the cell with one molecule lowered it by 0.04 eV (3%) on average, and by up to 0.12 eV, in the 20 that converged. A harder search from another seed gave the same value, to 0.03 eV, in 24 of 28 cells, a lower one in two, a higher one in one, and no path in one. ", "film_alone": {"atoms_in_a_cell": {"Si": 32, "P": 4, "O": 74}, "density_g_per_cm3": 2.31, "median_gap_at_Γ_eV": {"r²SCAN+rVV10": 5.77, "rev-vdW-DF2": 5.05, "PBE0-D3(BJ)": 7.79, "r²SCAN": 5.9}}, "definitions": "A cell's path is the lowest that was found on which the gas can go on without end, in any one direction, through the periodic film. A window is a narrow place between two voids, and a top is a maximum of the energy along a path. The barrier to permeation is the highest top's energy minus the free gas's, and is negative where the whole path lies below that. The barrier to diffusion is that top's energy minus the cell's lowest site's, for a gas that has come to equilibrium among the sites. The gas has to stay whole, with no new covalent bond, though it may bind to a metal's ion, and H₂O, NH₃, HF and H₂ to any cation. Nothing here includes pinholes, cracks, grain boundaries, pores wider than a cell or transport after a reaction, any of which can carry far more in a real film. The potential searched the windows, dropping any hop in which the gas reacts, and it alone shows that a path joins up. DFT converged those of its tops that could be the highest, and their rivals, and then relaxed to both sides of the highest. A ring is a loop of the film's bonds at that top. The gas is followed in straight lines from the top to the minima on both sides, and may cross the smallest ring well before or after the top, which counts only if that ring is still whole. A larger ring is also named if one was found around the gas at the top. A top's lowest vibration is taken for the one along the path, and is left out. The gas's vibrations are harmonic, with the film held. One whose force constant is negative or under 0.05 eV/Å² is listed as soft, and is raised to that wherever it's used. The film's strain energy is that of its atoms as they stand, with the gas taken away, minus the relaxed film's. Two of the film's atoms count as bonded up to 0.33 Å beyond their covalent radii's sum, but not a metal to a metal, Si or Ge, nor two cations that only share an edge. A bond is listed as broken or made only if their distance also changes by more than 0.5 Å.", "cells_with_a_value": 5, "median_barrier_to_permeation_eV": {"r²SCAN+rVV10": 0.8, "rev-vdW-DF2": 0.98, "PBE0-D3(BJ)": 0.85, "r²SCAN": 1.07}, "methods_with_dispersion_agree_on_that": {"on_the_sign": true, "spread_eV": 0.18, "as_a_percent_of_r²SCAN+rVV10's": 22}, "median_barrier_to_diffusion_eV": {"r²SCAN+rVV10": 1.09, "rev-vdW-DF2": 1.23, "PBE0-D3(BJ)": 1.13, "r²SCAN": 1.13}, "r²SCAN+rVV10's_medians_with_the_gas's_zero-point_energy_eV": {"permeation": 0.85, "diffusion": 1.12}, "rough_permeability": {"about": "By transition-state theory at each cell's highest top alone: (kT/h) × (q_top/q_gas) × exp(−E/kT) × L²/(3V) ÷ RT. E is the barrier to permeation with no zero-point energy, L the path's repeat and V the cell's volume. q_top is the partition function of the gas's vibrations there, less the lowest, and q_gas the free ideal gas's in a unit volume, both from the bottoms of their wells. Every method takes r²SCAN+rVV10's vibrations. For a dilute gas, the flux through a film is this times the difference in pressure, divided by the thickness. It leaves out other paths and tops, tunnelling, the film's own motion and any change in the film on heating. It's therefore uncertain by a power of ten at best, and by many where the barrier is high, the film is cold or the cells differ.", "median_log10_of_mol_per_m_s_Pa": {"25 °C": {"r²SCAN+rVV10": -29.6, "rev-vdW-DF2": -32.7, "PBE0-D3(BJ)": -30.6, "r²SCAN": -34.2}, "200 °C": {"r²SCAN+rVV10": -24.3, "rev-vdW-DF2": -26.3, "PBE0-D3(BJ)": -24.9, "r²SCAN": -27.2}, "400 °C": {"r²SCAN+rVV10": -21.5, "rev-vdW-DF2": -22.9, "PBE0-D3(BJ)": -21.9, "r²SCAN": -23.6}, "900 °C": {"r²SCAN+rVV10": -18.6, "rev-vdW-DF2": -19.4, "PBE0-D3(BJ)": -18.9, "r²SCAN": -19.8}}, "r²SCAN+rVV10's_in_each_cell": {"25 °C": [-35.4, -29.4, -32.1, -29.6, -28.9], "200 °C": [-27.8, -24.1, -25.8, -24.3, -23.8], "400 °C": [-23.9, -21.3, -22.6, -21.5, -21.1], "900 °C": [-19.8, -18.4, -19.2, -18.6, -18.3]}}, "by_cell": {"cell 1": {"search": "The potential tried 74 windows and relaxed 36 hops among 17 sites, in 30,453 force calls. The path repeats after 17.2 Å. DFT was run at 2 of its 6 tops, and at 3 of rival paths.", "highest_top": {"energy_above_the_free_gas_eV": {"r²SCAN+rVV10": 1.16, "rev-vdW-DF2": 1.25, "PBE0-D3(BJ)": 1.27, "r²SCAN": 1.44}, "r²SCAN+rVV10": {"it_is": "a converged saddle", "zero-point_energy_above_the_free_gas's_eV": 0.05, "gas's_wavenumbers_per_cm": [150, 170, 240, 300, 2490], "gas's_bonds_Å": [1.112], "nearest_contacts_Å": "N···O 2.55, N···O 2.59, N···O 2.67, N···O 2.86, N···O 2.90, N···O 2.93", "gas's_Bader_charge": -0.02, "from_its_centre_to_the_untouched_film's_nearest_atom_Å": 1.99, "film's_largest_move_Å": "O 0.69", "film's_strain_energy_eV": 0.63, "film's_bonds_changed": "none", "gas's_atoms_from_its_centre_Å": "N 0.47 -0.07 -0.29; N -0.47 0.07 0.29", "film's_atoms_within_4_Å_of_that_centre": "O -0.37 2.18 -1.17; O 0.47 -2.35 0.92; O 0.87 -0.51 2.53; O -1.08 -2.29 -1.31; O -1.43 0.07 -2.51; Si -1.61 1.61 -2.02; O 2.09 2.29 -0.30; Si 0.08 -3.08 -0.49; P 1.49 -1.87 2.01; O 0.22 2.14 2.40; O 2.72 -1.41 1.17; Si 1.31 1.03 2.85; Si 0.98 3.05 -1.18; Si -1.71 -1.53 -2.60; O -2.96 1.62 -1.15; O -3.03 1.35 1.45; O 2.69 1.34 2.10; O 1.34 -3.16 -1.48"}}, "barrier_to_diffusion_eV": {"r²SCAN+rVV10": 1.43, "rev-vdW-DF2": 1.48, "PBE0-D3(BJ)": 1.53, "r²SCAN": 1.48}, "the_step_across_that_top_in_r²SCAN+rVV10": {"gas's_move_Å": 5.8, "film's_largest_move_Å": 0.2, "smallest_ring_found_that_the_gas_passes_through": "Si₆PO₇", "top_above_the_minima_on_its_two_sides,_at_the_relaxations'_settings_eV": [1.43, 1.13]}}, "cell 2": {"search": "The potential tried 72 windows and relaxed 31 hops among 26 sites, in 23,087 force calls. The path repeats after 11.4 Å. DFT was run at 1 of its 4 tops, and at 2 of rival paths.", "highest_top": {"energy_above_the_free_gas_eV": {"r²SCAN+rVV10": 0.8, "rev-vdW-DF2": 0.96, "PBE0-D3(BJ)": 0.84, "r²SCAN": 1.06}, "r²SCAN+rVV10": {"it_is": "a converged saddle", "zero-point_energy_above_the_free_gas's_eV": 0.05, "gas's_wavenumbers_per_cm": [100, 170, 230, 280, 2490], "gas's_bonds_Å": [1.111], "nearest_contacts_Å": "N···O 2.52, N···O 2.60, N···O 2.67, N···O 2.85, N···O 2.97, N···O 3.10", "gas's_Bader_charge": -0.02, "from_its_centre_to_the_untouched_film's_nearest_atom_Å": 2.09, "film's_largest_move_Å": "O 0.57", "film's_strain_energy_eV": 0.43, "film's_bonds_changed": "none", "gas's_atoms_from_its_centre_Å": "N -0.42 -0.25 -0.25; N 0.42 0.25 0.25", "film's_atoms_within_4_Å_of_that_centre": "O 1.38 -2.08 0.23; O -0.69 2.14 -1.24; O -1.95 -1.06 1.78; O -2.23 1.51 1.55; O -0.08 2.81 1.40; O -0.44 0.21 -3.19; Si -0.24 3.28 -0.15; Si 1.09 -2.60 1.73; O 1.23 -1.40 2.79; Si -0.61 1.80 -2.81; Si -3.03 0.12 1.61; Si 2.41 -2.39 -0.96; Si -1.15 2.27 2.50; O 3.26 -1.03 -1.31; O -0.40 -3.20 1.82; Si -1.86 -2.62 2.11; O -0.52 1.27 3.61; O 1.56 -2.88 -2.24; O -3.98 -0.20 0.32"}}, "barrier_to_diffusion_eV": {"r²SCAN+rVV10": 1.09, "rev-vdW-DF2": 1.23, "PBE0-D3(BJ)": 1.13, "r²SCAN": 1.13}, "the_step_across_that_top_in_r²SCAN+rVV10": {"gas's_move_Å": 8.4, "film's_largest_move_Å": 0.1, "smallest_ring_found_that_the_gas_passes_through": "Si₁₀PO₁₁", "larger_ring_found_around_the_gas_at_the_top": "Si₁₁PO₁₂", "top_above_the_minima_on_its_two_sides,_at_the_relaxations'_settings_eV": [1.11, 1.15]}}, "cell 3": {"search": "The potential tried 72 windows and relaxed 27 hops among 30 sites, in 26,237 force calls. The path repeats after 11.5 Å. DFT was run at 3 of its 5 tops, and at 0 of rival paths.", "highest_top": {"energy_above_the_free_gas_eV": {"r²SCAN+rVV10": 0.94, "rev-vdW-DF2": 1.02, "PBE0-D3(BJ)": 1.07, "r²SCAN": 1.24}, "r²SCAN+rVV10": {"zero-point_energy_above_the_free_gas's_eV": 0.05, "gas's_wavenumbers_per_cm": [150, 200, 240, 270, 2500], "gas's_bonds_Å": [1.111], "nearest_contacts_Å": "N···O 2.60, N···O 2.61, N···O 2.69, N···O 2.70, N···O 2.72, N···O 2.76", "gas's_Bader_charge": -0.03, "from_its_centre_to_the_untouched_film's_nearest_atom_Å": 1.45, "film's_largest_move_Å": "O 1.77", "film's_strain_energy_eV": 0.62, "film's_bonds_changed": "none", "gas's_atoms_from_its_centre_Å": "N -0.42 0.35 0.09; N 0.42 -0.35 -0.09", "film's_atoms_within_4_Å_of_that_centre": "O -0.87 -0.49 -2.36; O -1.69 -0.95 1.95; O 0.86 -0.64 2.55; O 0.10 2.50 -1.45; O 0.77 2.61 1.03; O 2.66 0.65 1.18; Si -0.66 -0.38 3.03; O 0.56 -2.60 -1.81; P 0.02 -1.54 -2.83; Si -0.10 3.35 -0.11; O 2.66 0.89 -1.92; Si 2.35 2.23 1.08; Si 2.42 -0.27 2.50; O -0.91 1.18 3.24; Si -2.53 -2.25 1.53; O -1.66 3.42 0.32; O 1.37 -0.96 -3.46; O -3.35 -1.93 0.19"}}, "barrier_to_diffusion_eV": {"r²SCAN+rVV10": 1.28, "rev-vdW-DF2": 1.35, "PBE0-D3(BJ)": 1.39, "r²SCAN": 1.33}, "the_step_across_that_top_in_r²SCAN+rVV10": {"gas's_move_Å": 3.5, "film's_largest_move_Å": 0.8, "smallest_ring_found_that_the_gas_passes_through": "Si₉O₉", "top_above_the_minima_on_its_two_sides,_at_the_relaxations'_settings_eV": [0.17, 0.22]}}, "cell 4": {"search": "The potential tried 71 windows and relaxed 13 hops among 15 sites, in 16,687 force calls. The path repeats after 11.9 Å. DFT was run at 1 of its 2 tops, and at 0 of rival paths.", "highest_top": {"energy_above_the_free_gas_eV": {"r²SCAN+rVV10": 0.79, "rev-vdW-DF2": 0.98, "PBE0-D3(BJ)": 0.85, "r²SCAN": 1.07}, "r²SCAN+rVV10": {"it_is": "a converged saddle", "zero-point_energy_above_the_free_gas's_eV": 0.06, "gas's_wavenumbers_per_cm": [160, 170, 290, 290, 2490], "gas's_bonds_Å": [1.112], "nearest_contacts_Å": "N···O 2.56, N···O 2.65, N···O 2.67, N···O 2.67, N···O 2.82, N···Si 2.86", "gas's_Bader_charge": -0.03, "from_its_centre_to_the_untouched_film's_nearest_atom_Å": 2.15, "film's_largest_move_Å": "O 0.55", "film's_strain_energy_eV": 0.45, "film's_bonds_changed": "none", "gas's_atoms_from_its_centre_Å": "N 0.29 -0.38 -0.28; N -0.29 0.38 0.28", "film's_atoms_within_4_Å_of_that_centre": "O 2.01 0.20 1.67; O 0.08 -1.76 1.97; O -1.11 -0.61 -2.42; O 2.02 1.93 -0.22; O -0.10 1.76 -2.23; Si -1.48 0.94 -2.26; O -2.49 1.15 -1.02; Si 1.61 -1.27 2.23; P 2.69 1.40 0.95; O -3.01 -0.40 1.13; Si -3.29 1.02 0.38; O -1.31 -3.01 -1.34; Si -2.00 -1.93 -2.28; O 2.56 -2.31 1.42; O 0.77 -3.75 0.11; O -2.92 2.25 1.37; Si -1.03 -2.76 2.61; O -1.47 3.66 -0.19"}}, "barrier_to_diffusion_eV": {"r²SCAN+rVV10": 1.01, "rev-vdW-DF2": 1.09, "PBE0-D3(BJ)": 1.01, "r²SCAN": 1.02}, "the_step_across_that_top_in_r²SCAN+rVV10": {"gas's_move_Å": 6.6, "film's_largest_move_Å": 0.2, "smallest_ring_found_that_the_gas_passes_through": "Si₈O₈", "larger_ring_found_around_the_gas_at_the_top": "Si₉PO₁₀", "top_above_the_minima_on_its_two_sides,_at_the_relaxations'_settings_eV": [0.73, 1.02]}}, "cell 5": {"search": "The potential tried 71 windows and relaxed 31 hops among 27 sites, in 26,365 force calls. The path repeats after 11.6 Å. DFT was run at 1 of its 4 tops, and at 0 of rival paths.", "highest_top": {"energy_above_the_free_gas_eV": {"r²SCAN+rVV10": 0.76, "rev-vdW-DF2": 0.89, "PBE0-D3(BJ)": 0.82, "r²SCAN": 1.05}, "r²SCAN+rVV10": {"zero-point_energy_above_the_free_gas's_eV": 0.05, "gas's_wavenumbers_per_cm": [160, 180, 200, 230, 2490], "gas's_bonds_Å": [1.112], "nearest_contacts_Å": "N···O 2.73, N···O 2.73, N···O 2.76, N···O 2.80, N···O 2.81, N···O 2.85", "gas's_Bader_charge": -0.02, "from_its_centre_to_the_untouched_film's_nearest_atom_Å": 2.22, "film's_largest_move_Å": "O 1.03", "film's_strain_energy_eV": 0.61, "film's_bonds_changed": "none", "gas's_atoms_from_its_centre_Å": "N 0.47 0.28 0.12; N -0.47 -0.28 -0.12", "film's_atoms_within_4_Å_of_that_centre": "O -1.11 1.39 2.10; O -0.67 1.34 -2.32; O 1.90 -0.94 -1.85; O -0.94 2.69 -0.23; O -0.37 -1.22 2.56; O 2.09 -1.96 0.54; Si 1.74 -2.29 -0.99; O 0.25 -2.89 -1.09; Si -0.49 0.28 3.12; P -1.32 2.49 -1.72; Si -1.10 2.82 1.37; O -2.21 -2.21 -1.77; O 1.02 0.74 3.47; Si -1.24 -3.42 -1.34; Si 3.08 -0.02 -2.46; O 3.52 1.17 -1.44; Si 2.73 -2.11 2.00"}}, "barrier_to_diffusion_eV": {"r²SCAN+rVV10": 0.98, "rev-vdW-DF2": 1.07, "PBE0-D3(BJ)": 1.01, "r²SCAN": 1.03}, "the_step_across_that_top_in_r²SCAN+rVV10": {"gas's_move_Å": 5.7, "film's_largest_move_Å": 0.3, "smallest_ring_found_that_the_gas_passes_through": "Si₇P₂O₉", "larger_ring_found_around_the_gas_at_the_top": "Si₈P₂O₁₀", "top_above_the_minima_on_its_two_sides,_at_the_relaxations'_settings_eV": [0.68, 1.01]}}}, "run_times": ["r²SCAN+rVV10 relaxation and vibrations of the free gas, in VASP (2 atoms): 443 s on 16 vCPUs (Intel Xeon).", "single points in r²SCAN+rVV10, then rev-vdW-DF2, then r²SCAN, then PBE0-D3(BJ), in VASP, 16 runs (2 to 112 atoms): 156 to 1,730 s each on 16 vCPUs (AMD EPYC, Intel Xeon).", "r²SCAN+rVV10 relaxation of the film alone, in VASP, 10 runs (110 atoms): 235 to 2,969 s each on 16 vCPUs (AMD EPYC, Intel Xeon).", "the search for sites and paths with the learned potential PET-MAD-S 1.6, 5 runs (112 atoms): 3,093 to 5,141 s each on 16 vCPUs (AMD EPYC).", "r²SCAN+rVV10 relaxation of the gas at a site, in VASP, 18 runs (112 atoms): 228 to 865 s each on 16 vCPUs (AMD EPYC, Intel Xeon).", "r²SCAN+rVV10 search for the saddle at a top, in VASP, 13 runs (112 atoms): 489 to 1,661 s each on 16 vCPUs (AMD EPYC, Intel Xeon).", "r²SCAN+rVV10 relaxations from both sides of the highest top, in VASP, 5 runs (112 atoms): 1,203 to 3,479 s each on 16 vCPUs (AMD EPYC, Intel Xeon).", "single points in r²SCAN+rVV10, in VASP, 10 runs (110 atoms): 196 to 454 s each on 16 vCPUs (AMD EPYC, Intel Xeon).", "r²SCAN+rVV10 vibrations of the gas in the held film, in VASP, 10 runs (112 atoms): 601 to 1,844 s each on 16 vCPUs (AMD EPYC, Intel Xeon)."]}